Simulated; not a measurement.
{"what": "The passage of one B atom through monolayer h-BN with a four-atom hole (one N and its three neighbours).", "series": ["Non-metal atoms through monolayer h-BN with a four-atom hole (one N and its three neighbours) (the atom changes)", "B atoms through openings in monolayer h-BN (the opening changes)"], "method": "Plane-wave PAW DFT in VASP 6.6.1, with Gaussian smearing of 0.01 eV, and a correction of the energy for the cell's dipole. Structures, and every value that names no other method, are from r²SCAN+rVV10 on Γ alone, at its own lattice constant. Structures, paths and vibrations are on quicker settings (450 eV, coarser grids and softer datasets), and the values under energies are single points at 500 eV. At each minimum and top the next lower total moment was tried too. So was the next higher, if the free guest and the empty sheet have that much, if moments were opposed, or if the gap for turning a spin was under 1.2 eV. Where a low-lying state had two or more unpaired electrons on separate atoms, one start with those opposed was tried as well. The values of HSE06+D3(BJ), rev-vdW-DF2, RPBE+D3(0) are single points at those structures, from r²SCAN+rVV10's lowest spin state and any of another total within 0.4 eV, and not their own minima or saddles. D3 is added by the library dftd3, with no three-body term. The periodic cell is neutral, with one guest, and the sheet free-standing, with no substrate or field. Spin is collinear, with no spin–orbit coupling. Energies are static, with no zero-point or thermal terms, except where they say so.", "search": "The learned potential PET-MAD-S 1.6 proposed the structures: it dropped the atom on up to ten spots of each face (or of one, where they're alike) and put it at 16 random places in the sheet, all within 3.1 Å of the defect's middle. The minima and tops given here were then relaxed in r²SCAN+rVV10, with every atom free and the cell fixed, by our own optimiser. A hop's images were roughly relaxed across it, each with a spring to its proposed place, and its saddle was then converged with no spring. A saddle's order was tested only in the guest's own vibrations. The atom was also dropped into the widest channel in r²SCAN+rVV10 itself, and straight over the potential's best landing if that lay within the sheet and no other drop had reached it. The path is the lowest over all those hops, which may be joined through copies by symmetry. Hops that looked far lower than the highest weren't climbed. No path was tried on which the atom stays behind in place of one of the sheet's, or carries one away, so a lower route may exist.", "lab_check": "This kind missed its only measured barrier: r²SCAN+rVV10 gives 4.2 eV for H through flat graphene, four times the 1.0 eV that one lab infers for it (Sun et al., arXiv:1912.09220), perhaps of another process. H's binding to graphene is within 3% of a value inferred from its lifetime on graphite, and Si's bond in graphene's vacancy within 4% of its imaged length. Six of seven observed sites or moments are right. The exception is H on h-BN, which is seen on B in a thin film, and here rests unbonded. Nothing is checked for the chalcogenides, or for a barrier at a defect.", "known_errors": "The search can miss a lower path or minimum. Two random cases that were searched again, harder and from another seed, gave the same within 1 meV, which is too few to say how often. The cell's size is still untested for atoms. The other functionals are at the main one's lattice constant, so part of their spread is strain. In graphene and h-BN, RPBE gains about 0.8 eV for each Å by which the sheet's bonds lengthen in all, which can be most of a low barrier, and rev-vdW-DF2 a third of that. ", "definitions": "A minimum counts if the guest has pulled none of the sheet's atoms from its place and lies within 3.9 Å of the defect's axis, or else only where no other was found. A landing is the lowest such one that an atom dropped from that side relaxed into, which can lie within the sheet, or any lower one on the paths at over 0.5 Å from the middle on that side, if the way from there has the same top. A barrier is the path's top over that landing, so it leaves out the energy to get away again afterwards. The binding energy is the free atom's and the empty sheet's, less that of the deepest minimum that counts, which needn't lie on the path. A height is over the sheet's middle plane, as that lies about the atom. ", "empty_sheet": {"cell": "B33N35", "lattice_constant_A": 2.498, "faces_are_alike": true, "widest_straight_channel_radius_to_the_nuclei_A": 2.3, "buckling_A": 0.0, "cell_moment_muB": 0, "gap_between_the_cells_levels_at_Γ_eV": {"r²SCAN+rVV10": 2.36, "HSE06+D3(BJ)": 3.55}, "about": "It was relaxed from the lowest form that an earlier search, in our DFT code, had found from starts near the plain cut. One whose atoms have hopped to other sites could be lower.", "largest_move_as_the_opening_relaxed_A": 0.48}, "free_atom_moment_muB": {"r²SCAN+rVV10": 1.0, "HSE06+D3(BJ)": 1.0, "rev-vdW-DF2": 1.0, "RPBE+D3(0)": 1.0}, "outcome": "From above the atom relaxes as far as it does from below, so no barrier was found on the way in. What holds it back is the depth of its minimum. In r²SCAN+rVV10 the opening holds the atom 10.7 eV more tightly than the perfect sheet's face does, so getting away costs more than passing. The guest is one of the sheet's own elements, so it can fill an empty site, or change places with one of the sheet's atoms. Only its own passage was searched, and such an exchange may be far easier, so no rate is given.", "energies": {"barrier_from_above_eV": {"r²SCAN+rVV10": 0.0}, "binding_energy_eV": {"r²SCAN+rVV10": 11.35, "HSE06+D3(BJ)": 11.39, "rev-vdW-DF2": 10.11, "RPBE+D3(0)": 9.57}, "deepest_minimum_over_an_adatom_on_the_perfect_sheet_eV": {"r²SCAN+rVV10": -10.72, "HSE06+D3(BJ)": -10.8, "rev-vdW-DF2": -9.45, "RPBE+D3(0)": -9.01}}, "agreement": {"binding_energy": "The 4 functionals span 1.82 eV (16% of r²SCAN+rVV10's value), and agree on the sign."}, "landing_from_above": {"height_A": 0.01, "nearest_neighbours_A": {"N": [1.33, 1.33]}, "moment_in_the_guest's_paw_sphere_muB": 0.0, "guest_bader_charge_e": 2.2, "largest_move_of_a_sheet_atom_A": 0.48, "sheet_bonds_opened": ["N–N from 1.76 to 2.56 Å"], "cell_moment_muB": {"r²SCAN+rVV10": 3.0, "HSE06+D3(BJ)": 3.0, "rev-vdW-DF2": 1.0, "RPBE+D3(0)": 1.0}, "gap_between_the_cells_levels_at_Γ_eV": {"r²SCAN+rVV10": 0.7, "HSE06+D3(BJ)": 1.54}}, "held_in_the_widest_channel": {"about": "In r²SCAN+rVV10 on the quicker settings, with the atom held at the height at which that is narrowest, and all else roughly relaxed on a spring. It needn't be a minimum or a saddle.", "over_the_free_atom_eV": -2.63}, "structures": {"about": "Cartesian positions in Å, from r²SCAN+rVV10, of the guest and then of 24 of the sheet's atoms about its way.", "cell": [[14.99, 0.0, 0.0], [-7.495, 12.982, 0.0], [0.0, 0.0, 14.0]], "empty": ["B -2.51 2.80 0.00", "N -1.39 1.83 0.00", "B 1.17 -3.57 0.00", "N 2.44 -4.28 0.00", "N 0.88 -2.12 0.00", "N 2.28 0.29 0.00", "B 0.00 2.40 0.00", "N 1.39 1.83 0.00", "B 3.66 -3.51 0.00", "B 2.08 -1.20 0.00", "N 3.52 -2.03 0.00", "B 3.68 0.77 0.00", "B 2.51 2.80 0.00", "N 3.78 2.18 0.00", "B -3.66 -3.51 0.00", "N -2.44 -4.28 0.00", "N -3.52 -2.03 0.00", "B -3.67 0.77 0.00", "N -2.28 0.29 0.00", "N -3.78 2.18 0.00", "B -1.17 -3.57 0.00", "N 0.00 -4.37 0.00", "B -2.08 -1.20 0.00", "N -0.88 -2.12 0.00"], "landing_from_above": ["B 0.00 -1.79 0.02", "B -2.51 2.86 -0.01", "N -1.27 2.14 0.00", "B 1.27 -3.64 0.01", "N 2.51 -4.33 0.00", "N 1.28 -2.15 0.01", "N 2.53 0.02 0.00", "B 0.00 2.79 0.01", "N 1.27 2.14 0.01", "B 3.76 -3.59 0.00", "B 2.53 -1.37 0.00", "N 3.75 -2.15 0.00", "B 3.74 0.73 0.00", "B 2.51 2.86 0.00", "N 3.77 2.18 -0.01", "B -3.76 -3.59 0.01", "N -2.51 -4.33 0.02", "N -3.75 -2.15 0.01", "B -3.74 0.73 0.00", "N -2.54 0.02 0.01", "N -3.77 2.18 -0.01", "B -1.27 -3.64 0.02", "N 0.00 -4.32 0.01", "B -2.53 -1.37 0.02", "N -1.28 -2.15 0.02"]}, "run_times": ["r²SCAN+rVV10 relaxations of the perfect sheet's unit in VASP, at eight lattice constants (2 atoms): 412 s on 8 vCPUs (AMD EPYC).", "r²SCAN+rVV10 relaxation in VASP, with any trials of other spin states, 6 runs (68 to 69 atoms): 236 to 15,365 s each on 16 vCPUs (AMD EPYC, Intel Xeon).", "a search for resting places and paths, by the learned potential PET-MAD-S 1.6 (69 atoms): 103 s on 8 vCPUs (Intel Xeon).", "r²SCAN+rVV10 relaxation of one image across its path, in VASP (69 atoms): 5,631 s on 16 vCPUs (AMD EPYC).", "single points in VASP, with any trials of other spin states, by r²SCAN+rVV10, rev-vdW-DF2, RPBE+D3(0), 2 runs (68 to 69 atoms): 485 to 3,885 s each on 16 vCPUs (AMD EPYC).", "single points in VASP, with any trials of other spin states, by r²SCAN+rVV10, HSE06+D3(BJ), 2 runs (68 to 69 atoms): 262 to 3,228 s each on 32 vCPUs (Intel Xeon).", "single points in VASP, with any trials of other spin states, by r²SCAN+rVV10, rev-vdW-DF2, RPBE+D3(0) (1 atoms): 561 s on 8 vCPUs (AMD EPYC).", "single points in VASP, with any trials of other spin states, by r²SCAN+rVV10, HSE06+D3(BJ) (1 atoms): 207 s on 8 vCPUs (AMD EPYC).", "single points in VASP, with any trials of other spin states, by r²SCAN+rVV10 (1 atoms): 112 s on 8 vCPUs (AMD EPYC)."]}